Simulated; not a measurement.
{"formula": "AgAu2Zn2", "space_group": "C2/m", "property": "electric field gradients and quadrupole couplings", "method": {"name": "r²SCAN", "program": "dft", "known_error": "These runs use's own PAW data, which differ from the ground state's."}, "notes": ["The gradients are for atoms at rest. Vzz is the tensor's principal value of largest size. A coupling is the size of eQVzz/h, for the isotope's tabulated quadrupole moment Q (Stone, IAEA, INDC(NDS)-0833, 2021).", "Spin–orbit coupling is left out, which can move the gradients at and beside Au. In our tests it moved some heavy elements' by next to nothing, and Bi's in Bi₂Se₃ by over half."], "caution": "Some of these results are doubtful; see the notes after them.", "structure": {"cell": {"a": 8.555, "b": 4.081, "c": 5.978, "beta": 129.85}, "sites": [["Ag", "2a", 0, 0, 0], ["Au", "4i", 0.2098, 0, 0.6374], ["Zn", "4i", 0.4167, 0, 0.2199]], "relaxed_in": "r²SCAN", "starting_structure": "a calculated one from the Alexandria database"}, "values": {"sites": {"Ag": {"Vzz_1e21_V_per_m2": 6.61, "asymmetry": 0.24}, "Au": {"Vzz_1e21_V_per_m2": -6.19, "asymmetry": 0.66, "Vzz_axis": "towards a neighbouring Au", "isotope": "197Au", "quadrupole_coupling_size_MHz": 81.8, "highest_NQR_line_MHz": 43.8}, "Zn": {"Vzz_1e21_V_per_m2": -1.23, "asymmetry": 0.85, "isotope": "67Zn", "quadrupole_coupling_size_MHz": 3.64, "highest_NQR_line_MHz": 0.987}}}, "ground_state": {"method": "r²SCAN", "program": "dft", "energy_above_hull_meV_per_atom": 26, "magnetic_order": "none"}, "notes_on_the_results": {"notes": ["By Löwdin's projections in the DFT code, Au's d orbitals hold 9.78 electrons, and dxy + dx²−y² − (dxz + dyz)/2 − dz² is 0.00, with z along the axis of Vzz. These counts move charge from anions to cations, so they compare only between sites with like neighbours, and to about 0.03 electron. A positive imbalance makes Vzz more positive, but uneven p orbitals, which aren't counted, often outweigh it.", "The gradient at Au is less sure than the known error says. Those of linear gold(I) were 11 to 38% too small, and those of square-planar gold(III) up to 1.9 mm/s off, most of all where the measured one is near zero.", "At Ag and Zn, a coarser mesh of k-points may change the gradient by up to a quarter, or by 0.04 × 10²¹ V/m² where it is small.", "Where the asymmetry is near 1, Vzz's sign and axis say little."]}, "run_times": {"this_property": ["r²SCAN single point with electric field gradients (5 atoms, 5,250 k-points): 22 s on 16 vCPUs (Intel Xeon).", "r²SCAN single point with electric field gradients on a coarser k-mesh as a check (5 atoms, 2,304 k-points): 70 s on 4 vCPUs (Intel Xeon).", "r²SCAN single point (5 atoms, 1,080 k-points): 37 s on 4 vCPUs (AMD EPYC).", "Together these used 13 vCPU-minutes."]}}